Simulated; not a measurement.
{"formula": "La3Mg3Ru2", "space_group": "C2/m", "property": "orbital make-up of the electronic states", "method": {"name": "r²SCAN, with Löwdin's projections of the states", "program": "our DFT code", "known_error": "In our tests on 61 crystals, our DFT code and VASP agreed within 0.05 eV on a centre and 1 point on a share nine times in ten, but another choice of orbitals often changes a share by 10 to 60% of itself, and typically moves a centre by 0.1 eV, or by 0.3 for an early metal's d and 0.7 for a metal's p."}, "notes": ["Our DFT code projects the states on free atoms' orbitals, made orthogonal by Löwdin's method, and our own script averages over energy, so counts and shares are approximate.", "A shell's centre is the mean energy of the middle 80% of its filled states, over all its element's atoms, and its marks are the means around their 10% and 90% points. Its count includes its share of the bonds, so a formally empty shell has one too.", "Energies are from the Fermi level, and states are counted down to −12 eV, or −17 for La 5d. A shell may have gaps between its marks, so its centre is a mean and needn't be a level. Weight in a distant band can pull a mark far out, and the centre too.", "Densities of states are of both spins, and are converged to about 5%, except beside narrow peaks and in dips. Those at the Fermi level are averaged over about 0.1 eV, so beside a steep edge they take in its tail.", "The rest of the states lies in shells that aren't named, such as most elements' outer s, or in no orbital, as between the atoms. Most metals' empty p shells aren't projected on, so their neighbours' counts and shares take in part of that weight.", "The d shell of La is wide enough to take in part of the neighbours' states, so its weight in the filled states and at the Fermi level can be too high.", "The f shell of La is empty in the free atom, so its count is mixed in from other states, and its weight in the filled states and at the Fermi level depends much on the projection."], "structure": {"cell": {"a": 15.575, "b": 5.172, "c": 5.17, "beta": 96.93}, "sites": [["La", "2a", 0, 0, 0], ["La", "4i", 0.1703, 0, 0.5629], ["Mg", "2d", 0, 0.5, 0.5], ["Mg", "4i", 0.3615, 0, 0.9691], ["Ru", "4i", 0.2002, 0, 0.119]], "relaxed_in": "r²SCAN", "starting_structure": "a calculated one from the Alexandria database"}, "values": {"filled_shells": {"La 5d": {"electrons_per_atom": 2.5, "centre_eV": -1.82, "lower_mark_eV": -3.3, "upper_mark_eV": -0.3}, "La 4f": {"electrons_per_atom": 0.2, "centre_eV": -1.5, "lower_mark_eV": -2.6, "upper_mark_eV": -0.3}, "Ru 4d": {"electrons_per_atom": 7.6, "centre_eV": -2.04, "lower_mark_eV": -3.0, "upper_mark_eV": -1.0}}, "states_at_the_fermi_level_per_eV_per_atom": 0.82, "mean_states_per_eV_per_atom_in_ranges_from_the_fermi_level": {"−1.5 to 0 eV": 0.82, "−0.3 to 0 eV": 0.73, "0 to 0.3 eV": 0.71, "0 to 1.5 eV": 0.69}, "shares_at_the_fermi_level_percent": {"La 5d": 46, "Ru 4d": 15, "La 4f": 5, "the rest": 35}, "states_at_the_fermi_level_per_eV_per_atom_of_its_element": {"La 5d": 0.99, "La 4f": 0.11, "Ru 4d": 0.49}}, "ground_state": {"method": "r²SCAN", "program": "our DFT code", "energy_above_hull_meV_per_atom": 45, "magnetic_order": "none"}, "notes_on_the_results": {"notes": ["Within 1.5 eV of the Fermi level the density of states, per eV and atom and averaged over about 0.1 eV, is highest (1.25) at −1.40 eV. Within 1.5 eV of the Fermi level it is lowest (0.50) at +0.85 eV."]}, "run_times": {"this_property": ["Our DFT code, r²SCAN single point with density of states (8 atoms, 7×7×7 k-mesh, 2,548-point k-mesh for the density of states): 47 s on 16 vCPUs (AMD EPYC)."]}}